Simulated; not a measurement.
{"formula": "C12H6O2S2", "space_group": "P2_1/c", "property": "spin–orbit splittings at the band edges", "method": {"name": "r²SCAN with spin–orbit coupling", "program": "dft", "known_error": "In our tests on 11 semiconductors with no atom heavier than tellurium, r²SCAN's split-off energies were typically 5% under the measured ones (in Carrier and Wei, arXiv:cond-mat/0403409), while its gaps are usually too narrow, and its spin splittings have had only one test against measurement (Sakano et al., arXiv:1205.3005)."}, "notes": ["The bands, and so the gap, were made self-consistent with spin–orbit coupling, with no atom moved.", "The crystal has an inversion, which with time reversal keeps every level twofold, so no band's spins are split.", "Coordinates of k are in the reciprocal axes of the conventional cell."], "caution": "The crystal's structure or ground state is in some doubt; see the notes after the results.", "structure": {"cell": {"a": 12.887, "b": 3.797, "c": 10.56, "beta": 111.18}, "sites": [["C", "4e", 0.058, 0.0184, 0.0116], ["C", "4e", 0.1486, 0.5888, 0.6231], ["C", "4e", 0.2362, 0.1551, 0.9812], ["C", "4e", 0.2473, 0.5071, 0.6026], ["C", "4e", 0.3454, 0.2149, 0.9824], ["C", "4e", 0.4147, 0.0842, 0.1037], ["H", "4e", 0.1418, 0.7263, 0.7096], ["H", "4e", 0.3707, 0.1601, 0.4064], ["H", "4e", 0.5039, 0.0725, 0.1512], ["O", "4e", 0.3566, 0.5526, 0.6794], ["S", "4e", 0.0981, 0.2132, 0.8856]], "relaxed_in": "r²SCAN+rVV10", "starting_structure": "a measured one from the Crystallography Open Database"}, "values": {"r²SCAN_gap_without_the_coupling_eV": 1.97, "r²SCAN_gap_with_the_coupling_eV": 1.97, "valence_top_at": "zone-boundary point k = (0.5, 0, 0)", "conduction_bottom_at": "near k = (0.5, 0.42, 0)", "valence_spin_splitting_meV": 0, "valence_spin_splitting_coefficient_α_eV_Å": 0, "conduction_spin_splitting_meV": 0, "conduction_spin_splitting_coefficient_α_eV_Å": 0}, "ground_state": {"method": "r²SCAN+rVV10", "program": "dft", "energy_above_hull_meV_per_atom": 330, "magnetic_order": "none"}, "notes_on_the_results": {"notes": ["Without the coupling, neither edge is a threefold level that lies clear of the other bands, so no split-off energy is given.", "The remaining notes are on the crystal's structure and ground state.", "In our tests on crystals of molecules, so narrow a gap in r²SCAN+rVV10 was typically 25 to 40% narrower than HSE06's, which may itself be too narrow."]}, "run_times": {"this_property": ["r²SCAN single point (44 atoms, 18 k-points): 14 s on 4 vCPUs (AMD EPYC).", "r²SCAN single point (44 atoms, 80 k-points): 11 s on 16 vCPUs (AMD EPYC).", "r²SCAN single point with band energies, 3 runs (44 atoms, 18 k-points): from 7 s (bands at 17 k-points) to 16 s (bands at 70 k-points) on 16 vCPUs, summing to 31 s.", "r²SCAN+SOC single point with band energies (44 atoms, 18 k-points, with a search for the band edges over many further k-points): 23 s on 16 vCPUs (AMD EPYC).", "Together these used 18 vCPU-minutes."]}}